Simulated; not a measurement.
{"series": "Dopants on 3.12% of the Ga sites of GaSb (5.5×10²⁰ cm⁻³)", "what_changes": "the dopant", "about": "These values are gathered from the members' own records, and the series may have further members that aren't given here. A pair of members is compared in the methods that have both. The methods disagree on it if two put it in opposite orders, each by more than any stated margin, and it's otherwise too close to tell if one is within that margin. Signs are counted likewise. A percentage is null where the mean size is within the margin. Agreement between methods doesn't show that they're right.", "quantities": [{"quantity": "free electrons for each dopant, with holes negative", "methods_and_checks": ["Plane-wave PAW calculations in VASP 6.6.1 (our patched build) of ordered supercells with the undoped lattice, on r²SCAN's structures (with rVV10 in a layered host), with no spin–orbit coupling. Our own script unfolds their bands onto the host's."], "agreement": {"margin": 0.15, "all methods": {"on_each_pair's_order": {"agree": 72, "disagree": 0, "too_close_to_tell": 33}}, "r²SCAN against LAK": {"on_each_pair's_order": {"agree": 72, "disagree": 0, "too_close_to_tell": 33}, "mean_difference": 0.0, "mean_absolute_difference_as_percent_of_the_mean_size": 0.0}, "TASK against LAK": {"on_each_pair's_order": {"agree": 72, "disagree": 0, "too_close_to_tell": 33}, "mean_difference": 0.0, "mean_absolute_difference_as_percent_of_the_mean_size": 0.0}}}, {"quantity": "the change in the gap between the host's band edges, at the undoped lattice, in eV", "methods_and_checks": ["Plane-wave PAW calculations in VASP 6.6.1 (our patched build) of ordered supercells with the undoped lattice, on r²SCAN's structures (with rVV10 in a layered host), with no spin–orbit coupling. Our own script unfolds their bands onto the host's. None of these functionals has the carriers' dynamical screening, which narrows a real doped crystal's gap, and only the hybrid has part of their exchange. The gap's narrowing by carriers missed our check: for Si in β-Ga₂O₃ and Zn in GaAs, HSE06 gave only about 12% of that inferred from measurements, and the meta-GGAs about 5%. For 11 isovalent dopants in tetrahedral hosts and In₂O₃, HSE06's change of gap, with the lattice free, always had the measured sign, and a median error of 0.02 eV, or 18% (15 to 34% in the meta-GGAs). It missed our check on the differences between one host's dopants. The array's shape matters. For 147 dopants in two shapes of cell, scaled to one concentration, r²SCAN's change of gap differed by a median of 0.012 eV (28% of it), and for one in ten by over 0.04 eV, or more than its own size. The edges are the host's own, at Γ and at Γ, and each is the mean of any states that the dopant splits, at one k-point of the cell. Its own states, a split-off one or another valley may lie further into the gap."], "agreement": {"margin": 0.01, "all methods": {"on_each_pair's_order": {"agree": 98, "disagree": 3, "too_close_to_tell": 19}}, "TASK against r²SCAN": {"on_each_pair's_order": {"agree": 103, "disagree": 0, "too_close_to_tell": 17}, "mean_difference": -0.00362, "mean_absolute_difference_as_percent_of_the_mean_size": 20.9}, "LAK against r²SCAN": {"on_each_pair's_order": {"agree": 101, "disagree": 1, "too_close_to_tell": 18}, "mean_difference": -0.0133, "mean_absolute_difference_as_percent_of_the_mean_size": 34.6}}}, {"quantity": "the change in the gap once the lattice is free, in eV", "methods_and_checks": ["Plane-wave PAW calculations in VASP 6.6.1 (our patched build) of ordered supercells with the undoped lattice, on r²SCAN's structures (with rVV10 in a layered host), with no spin–orbit coupling. Our own script unfolds their bands onto the host's. None of these functionals has the carriers' dynamical screening, which narrows a real doped crystal's gap, and only the hybrid has part of their exchange. The gap's narrowing by carriers missed our check: for Si in β-Ga₂O₃ and Zn in GaAs, HSE06 gave only about 12% of that inferred from measurements, and the meta-GGAs about 5%. For 11 isovalent dopants in tetrahedral hosts and In₂O₃, HSE06's change of gap, with the lattice free, always had the measured sign, and a median error of 0.02 eV, or 18% (15 to 34% in the meta-GGAs). It missed our check on the differences between one host's dopants. The array's shape matters. For 147 dopants in two shapes of cell, scaled to one concentration, r²SCAN's change of gap differed by a median of 0.012 eV (28% of it), and for one in ten by over 0.04 eV, or more than its own size. The edges are the host's own, at Γ and at Γ, and each is the mean of any states that the dopant splits, at one k-point of the cell. Its own states, a split-off one or another valley may lie further into the gap. To that is added the undoped host's change of gap, in r²SCAN, under the strain that would free the doped cell."], "agreement": {"margin": 0.01, "all methods": {"on_each_pair's_order": {"agree": 106, "disagree": 1, "too_close_to_tell": 13}}, "TASK against r²SCAN": {"on_each_pair's_order": {"agree": 109, "disagree": 0, "too_close_to_tell": 11}, "mean_difference": -0.00375, "mean_absolute_difference_as_percent_of_the_mean_size": 13.3}, "LAK against r²SCAN": {"on_each_pair's_order": {"agree": 107, "disagree": 1, "too_close_to_tell": 12}, "mean_difference": -0.0134, "mean_absolute_difference_as_percent_of_the_mean_size": 21.3}}}, {"quantity": "the Fermi level's depth into the valence band, in eV", "methods_and_checks": ["Plane-wave PAW calculations in VASP 6.6.1 (our patched build) of ordered supercells with the undoped lattice, on r²SCAN's structures (with rVV10 in a layered host), with no spin–orbit coupling. Our own script unfolds their bands onto the host's. The rise of the absorption edge, or of the Fermi level over the valence edge, missed our check: for 10 donors in oxides and GaN, HSE06's was always above the measured one, by a median of 0.24 eV, or 82%, and the meta-GGAs' by 0.23 to 0.29 eV. It had the right order in 39 of the 41 pairs of one lab's samples that differ by over 0.05 eV. Between two shapes of cell, for 120 donors and acceptors in r²SCAN, the dopant's effect on the Fermi level differed by a median of 0.006 eV (2% of its depth), and for one in ten by over 0.04 eV (9%). Its effect on the mass differed by under 4% of the mass for nine in ten."], "agreement": {"margin": 0.03, "all methods": {"on_each_pair's_order": {"agree": 2, "disagree": 0, "too_close_to_tell": 13}}, "TASK against r²SCAN": {"on_each_pair's_order": {"agree": 2, "disagree": 0, "too_close_to_tell": 13}, "mean_difference": 0.0165, "mean_absolute_difference_as_percent_of_the_mean_size": 6.9}, "LAK against r²SCAN": {"on_each_pair's_order": {"agree": 2, "disagree": 0, "too_close_to_tell": 13}, "mean_difference": 0.0, "mean_absolute_difference_as_percent_of_the_mean_size": 0.7}}}, {"quantity": "the holes' optical mass, in free electron masses", "methods_and_checks": ["Plane-wave PAW calculations in VASP 6.6.1 (our patched build) of ordered supercells with the undoped lattice, on r²SCAN's structures (with rVV10 in a layered host), with no spin–orbit coupling. Our own script unfolds their bands onto the host's. The masses missed our check against measured plasma energies: for 10 pairs of host and dopant, HSE06's median error was 32%, and the meta-GGAs' 19 to 34%. In HSE06, Mo in In₂O₃ got no mass, and counts as a miss. P in Ge was within 1%, Sn in In₂O₃ about 10% too light, C in GaAs 45% too heavy, and Nb in SrTiO₃ 65% too light. Two labs' masses for Al in ZnO themselves differ by a factor of 1.8. Between two shapes of cell, for 120 donors and acceptors in r²SCAN, the dopant's effect on the Fermi level differed by a median of 0.006 eV (2% of its depth), and for one in ten by over 0.04 eV (9%). Its effect on the mass differed by under 4% of the mass for nine in ten."], "agreement": {"margin": 0.03, "all methods": {"on_each_pair's_order": {"agree": 0, "disagree": 0, "too_close_to_tell": 15}}, "TASK against r²SCAN": {"on_each_pair's_order": {"agree": 0, "disagree": 0, "too_close_to_tell": 15}, "mean_difference": -0.0117, "mean_absolute_difference_as_percent_of_the_mean_size": 3.6}, "LAK against r²SCAN": {"on_each_pair's_order": {"agree": 0, "disagree": 0, "too_close_to_tell": 15}, "mean_difference": 0.006, "mean_absolute_difference_as_percent_of_the_mean_size": 1.9}}}, {"quantity": "the holes' optical mass over that of the undoped host's rigid bands with as many, less one, in %", "methods_and_checks": ["Plane-wave PAW calculations in VASP 6.6.1 (our patched build) of ordered supercells with the undoped lattice, on r²SCAN's structures (with rVV10 in a layered host), with no spin–orbit coupling. Our own script unfolds their bands onto the host's. Between two shapes of cell, for 120 donors and acceptors in r²SCAN, the dopant's effect on the Fermi level differed by a median of 0.006 eV (2% of its depth), and for one in ten by over 0.04 eV (9%). Its effect on the mass differed by under 4% of the mass for nine in ten."], "agreement": {"margin": 8.0, "all methods": {"on_each_pair's_order": {"agree": 4, "disagree": 0, "too_close_to_tell": 11}}, "TASK against r²SCAN": {"on_each_pair's_order": {"agree": 4, "disagree": 0, "too_close_to_tell": 11}, "mean_difference": 0.667, "mean_absolute_difference_as_percent_of_the_mean_size": null}, "LAK against r²SCAN": {"on_each_pair's_order": {"agree": 4, "disagree": 0, "too_close_to_tell": 11}, "mean_difference": 0.0, "mean_absolute_difference_as_percent_of_the_mean_size": null}}}, {"quantity": "the rise of the vertical absorption edge with holes, at the undoped lattice, in eV", "methods_and_checks": ["Plane-wave PAW calculations in VASP 6.6.1 (our patched build) of ordered supercells with the undoped lattice, on r²SCAN's structures (with rVV10 in a layered host), with no spin–orbit coupling. Our own script unfolds their bands onto the host's. None of these functionals has the carriers' dynamical screening, which narrows a real doped crystal's gap, and only the hybrid has part of their exchange. The rise of the absorption edge, or of the Fermi level over the valence edge, missed our check: for 10 donors in oxides and GaN, HSE06's was always above the measured one, by a median of 0.24 eV, or 82%, and the meta-GGAs' by 0.23 to 0.29 eV. It had the right order in 39 of the 41 pairs of one lab's samples that differ by over 0.05 eV."], "agreement": {"margin": 0.03, "all methods": {"on_each_pair's_order": {"agree": 11, "disagree": 0, "too_close_to_tell": 4}}, "TASK against r²SCAN": {"on_each_pair's_order": {"agree": 11, "disagree": 0, "too_close_to_tell": 4}, "mean_difference": 0.0123, "mean_absolute_difference_as_percent_of_the_mean_size": 3.0}, "LAK against r²SCAN": {"on_each_pair's_order": {"agree": 11, "disagree": 0, "too_close_to_tell": 4}, "mean_difference": -0.0278, "mean_absolute_difference_as_percent_of_the_mean_size": 6.3}}}, {"quantity": "the lattice's mean linear strain over the dopants' density, in Å³", "methods_and_checks": [{"for": ["Be", "B", "C", "Mg", "Al", "Ca", "Sc", "Zn", "Y", "Cd", "In", "Hg", "Tl"], "about": "r²SCAN in VASP 6.6.1 (our patched build): the stress of an ordered supercell, relaxed at the undoped lattice, over the host's stiffness. Against measured lattices, for 17 dopants in Si, Ge, diamond, GaAs, GaSb and two oxides, the median error in the strain over the dopants' density was 0.25 Å³, or 9%, with every sign right, which passed our check. In those oxides, Nb's in SrTiO₃ was 1% too large, and Sn's in In₂O₃ 37% too small. It has no layered host."}, {"for": ["Si", "Ge", "Sn", "Pb"], "about": "r²SCAN in VASP 6.6.1 (our patched build): the stress of an ordered supercell, relaxed at the undoped lattice, over the host's stiffness. Against measured lattices, for 17 dopants in Si, Ge, diamond, GaAs, GaSb and two oxides, the median error in the strain over the dopants' density was 0.25 Å³, or 9%, with every sign right, which passed our check. In those oxides, Nb's in SrTiO₃ was 1% too large, and Sn's in In₂O₃ 37% too small. It has no layered host. "}]}, {"quantity": "the scattering potential for holes, in eV Å³", "methods_and_checks": ["Plane-wave PAW calculations in VASP 6.6.1 (our patched build) of ordered supercells with the undoped lattice, on r²SCAN's structures (with rVV10 in a layered host), with no spin–orbit coupling. Our own script unfolds their bands onto the host's. The array folds host states near the valence edge onto each other, and the dopant's self-consistent potential mixes them. The scattering potential is the root-mean-square matrix element between those that first become nearly level, about 0.30 eV from the edge and 0.52 Å⁻¹ apart, times the cell's volume. Where a second band is nearly level at the same wavevector, the mean includes the element with it too, which may be zero by symmetry. In the Born approximation the rate of scattering between them goes as its square. It isn't a mobility, and says nothing of scattering between other states. It's left out where the dopant mixes them strongly with further levels. It hasn't been checked against measurements."], "agreement": {"margin": 10.0, "all methods": {"on_each_pair's_order": {"agree": 13, "disagree": 0, "too_close_to_tell": 2}}, "TASK against r²SCAN": {"on_each_pair's_order": {"agree": 13, "disagree": 0, "too_close_to_tell": 2}, "mean_difference": 6.33, "mean_absolute_difference_as_percent_of_the_mean_size": 10.0}, "LAK against r²SCAN": {"on_each_pair's_order": {"agree": 13, "disagree": 0, "too_close_to_tell": 2}, "mean_difference": 5.5, "mean_absolute_difference_as_percent_of_the_mean_size": 8.7}}}, {"quantity": "the gap between the cell's own filled and empty bands, at the undoped lattice, in eV"}, {"quantity": "the scattering potential for electrons, in eV Å³", "methods_and_checks": ["Plane-wave PAW calculations in VASP 6.6.1 (our patched build) of ordered supercells with the undoped lattice, on r²SCAN's structures (with rVV10 in a layered host), with no spin–orbit coupling. Our own script unfolds their bands onto the host's. The array folds host states near the conduction edge onto each other, and the dopant's self-consistent potential mixes them. The scattering potential is the root-mean-square matrix element between those that first become nearly level, about 0.14 eV from the edge and 0.89 Å⁻¹ apart, times the cell's volume. Where a second band is nearly level at the same wavevector, the mean includes the element with it too, which may be zero by symmetry. In the Born approximation the rate of scattering between them goes as its square. It isn't a mobility, and says nothing of scattering between other states. It's left out where the dopant mixes them strongly with further levels. It hasn't been checked against measurements."], "agreement": {"margin": 10.0, "all methods": {"on_each_pair's_order": {"agree": 23, "disagree": 0, "too_close_to_tell": 5}}, "TASK against r²SCAN": {"on_each_pair's_order": {"agree": 23, "disagree": 0, "too_close_to_tell": 5}, "mean_difference": 11.9, "mean_absolute_difference_as_percent_of_the_mean_size": 23.2}, "LAK against r²SCAN": {"on_each_pair's_order": {"agree": 25, "disagree": 0, "too_close_to_tell": 3}, "mean_difference": 2.12, "mean_absolute_difference_as_percent_of_the_mean_size": 7.7}}}, {"quantity": "the Fermi level's depth into the conduction band, in eV", "methods_and_checks": ["Plane-wave PAW calculations in VASP 6.6.1 (our patched build) of ordered supercells with the undoped lattice, on r²SCAN's structures (with rVV10 in a layered host), with no spin–orbit coupling. Our own script unfolds their bands onto the host's. The rise of the absorption edge, or of the Fermi level over the valence edge, missed our check: for 10 donors in oxides and GaN, HSE06's was always above the measured one, by a median of 0.24 eV, or 82%, and the meta-GGAs' by 0.23 to 0.29 eV. It had the right order in 39 of the 41 pairs of one lab's samples that differ by over 0.05 eV. Between two shapes of cell, for 120 donors and acceptors in r²SCAN, the dopant's effect on the Fermi level differed by a median of 0.006 eV (2% of its depth), and for one in ten by over 0.04 eV (9%). Its effect on the mass differed by under 4% of the mass for nine in ten."], "agreement": {"margin": 0.03, "all methods": {"on_each_pair's_order": {"agree": 0, "disagree": 0, "too_close_to_tell": 1}}, "TASK against r²SCAN": {"on_each_pair's_order": {"agree": 0, "disagree": 0, "too_close_to_tell": 1}, "mean_difference": -0.0105, "mean_absolute_difference_as_percent_of_the_mean_size": 2.1}, "LAK against r²SCAN": {"on_each_pair's_order": {"agree": 0, "disagree": 0, "too_close_to_tell": 1}, "mean_difference": -0.079, "mean_absolute_difference_as_percent_of_the_mean_size": 15.4}}}, {"quantity": "the electrons' optical mass, in free electron masses", "methods_and_checks": ["Plane-wave PAW calculations in VASP 6.6.1 (our patched build) of ordered supercells with the undoped lattice, on r²SCAN's structures (with rVV10 in a layered host), with no spin–orbit coupling. Our own script unfolds their bands onto the host's. The masses missed our check against measured plasma energies: for 10 pairs of host and dopant, HSE06's median error was 32%, and the meta-GGAs' 19 to 34%. In HSE06, Mo in In₂O₃ got no mass, and counts as a miss. P in Ge was within 1%, Sn in In₂O₃ about 10% too light, C in GaAs 45% too heavy, and Nb in SrTiO₃ 65% too light. Two labs' masses for Al in ZnO themselves differ by a factor of 1.8. Between two shapes of cell, for 120 donors and acceptors in r²SCAN, the dopant's effect on the Fermi level differed by a median of 0.006 eV (2% of its depth), and for one in ten by over 0.04 eV (9%). Its effect on the mass differed by under 4% of the mass for nine in ten."], "agreement": {"margin": 0.01, "all methods": {"on_each_pair's_order": {"agree": 0, "disagree": 0, "too_close_to_tell": 1}}, "TASK against r²SCAN": {"on_each_pair's_order": {"agree": 0, "disagree": 0, "too_close_to_tell": 1}, "mean_difference": 0.0065, "mean_absolute_difference_as_percent_of_the_mean_size": 3.8}, "LAK against r²SCAN": {"on_each_pair's_order": {"agree": 0, "disagree": 0, "too_close_to_tell": 1}, "mean_difference": 0.008, "mean_absolute_difference_as_percent_of_the_mean_size": 4.6}}}, {"quantity": "the electrons' optical mass over that of the undoped host's rigid bands with as many, less one, in %", "methods_and_checks": ["Plane-wave PAW calculations in VASP 6.6.1 (our patched build) of ordered supercells with the undoped lattice, on r²SCAN's structures (with rVV10 in a layered host), with no spin–orbit coupling. Our own script unfolds their bands onto the host's. Between two shapes of cell, for 120 donors and acceptors in r²SCAN, the dopant's effect on the Fermi level differed by a median of 0.006 eV (2% of its depth), and for one in ten by over 0.04 eV (9%). Its effect on the mass differed by under 4% of the mass for nine in ten."], "agreement": {"margin": 8.0, "all methods": {"on_each_pair's_order": {"agree": 0, "disagree": 0, "too_close_to_tell": 1}}, "TASK against r²SCAN": {"on_each_pair's_order": {"agree": 0, "disagree": 0, "too_close_to_tell": 1}, "mean_difference": 1.5, "mean_absolute_difference_as_percent_of_the_mean_size": null}, "LAK against r²SCAN": {"on_each_pair's_order": {"agree": 0, "disagree": 0, "too_close_to_tell": 1}, "mean_difference": 0.5, "mean_absolute_difference_as_percent_of_the_mean_size": null}}}, {"quantity": "the rise of the vertical absorption edge with electrons, at the undoped lattice, in eV", "methods_and_checks": ["Plane-wave PAW calculations in VASP 6.6.1 (our patched build) of ordered supercells with the undoped lattice, on r²SCAN's structures (with rVV10 in a layered host), with no spin–orbit coupling. Our own script unfolds their bands onto the host's. None of these functionals has the carriers' dynamical screening, which narrows a real doped crystal's gap, and only the hybrid has part of their exchange. The rise of the absorption edge, or of the Fermi level over the valence edge, missed our check: for 10 donors in oxides and GaN, HSE06's was always above the measured one, by a median of 0.24 eV, or 82%, and the meta-GGAs' by 0.23 to 0.29 eV. It had the right order in 39 of the 41 pairs of one lab's samples that differ by over 0.05 eV."], "agreement": {"margin": 0.03, "all methods": {"on_each_pair's_order": {"agree": 0, "disagree": 0, "too_close_to_tell": 1}}, "TASK against r²SCAN": {"on_each_pair's_order": {"agree": 0, "disagree": 0, "too_close_to_tell": 1}, "mean_difference": -0.0055, "mean_absolute_difference_as_percent_of_the_mean_size": 2.4}, "LAK against r²SCAN": {"on_each_pair's_order": {"agree": 0, "disagree": 0, "too_close_to_tell": 1}, "mean_difference": -0.086, "mean_absolute_difference_as_percent_of_the_mean_size": 16.7}}}]}